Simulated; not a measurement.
{"formula": "Ba5SnGe2", "space_group": "I4/mcm", "property": "Bader charges", "method": {"name": "r²SCAN, with Bader's analysis of the density", "program": "our DFT code", "known_error": "In our tests on over 100 crystals, our DFT code's and VASP's mean charges of an element differed by 0.01 e in the median, and by about 0.3 e at most, in perchlorates, where our DFT code's match a calculation with all the electrons."}, "notes": ["A Bader charge is not an oxidation state: in a salt it's usually smaller, and in an alloy it also counts how the atoms share the space.", "Our own script averages the atoms' charges, and gives any maximum of the density on a bond between two like atoms of a non-metal or metalloid to those atoms.", "Electrons between the atoms, as in an electride, count as an atom's unless the density has a maximum there.", "The values leave out spin–orbit coupling."], "values": {"mean_charges_e": {"Ba": 1.11, "Sn": -2.26, "Ge": -1.65}, "mean_basin_volumes_Å3": {"Ba": 34.2, "Sn": 67.6, "Ge": 41.5}}, "structure": {"cell": {"a": 8.736, "c": 16.863}, "sites": [["Ba", "4c", 0, 0, 0], ["Ba", "16l", 0.1805, 0.6805, 0.1367], ["Sn", "4a", 0, 0, 0.25], ["Ge", "8h", 0.3932, 0.8932, 0]], "relaxed_in": "r²SCAN", "starting_structure": "a calculated one from the Alexandria database"}, "ground_state": {"method": "r²SCAN", "program": "our DFT code", "energy_above_hull_meV_per_atom": 0, "magnetic_order": "none"}, "run_times": {"this_property": ["Our DFT code, r²SCAN single point with Bader charges (16 atoms, 147 k-points): 14 s on 16 vCPUs (AMD EPYC)."]}}